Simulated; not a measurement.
{"formula": "Sr4TeSe3", "space_group": "P2/c", "property": "lattice thermal conductivity", "of": {"temperature_K": 600}, "method": {"name": "the phonons' Boltzmann equation with three-phonon, four-phonon and isotope scattering, and wave-like tunnelling between branches, on forces from r²SCAN+rVV10", "program": "The DFT code, phono3py 4.13 and FourPhonon 1.3, with our own scripts for the force constants", "known_error": "In our test of r²SCAN near 300 K on 44 crystals that are bonded in three dimensions, it lay typically 13% above single crystals' measured values and 50% above polycrystals', and one in ten was off by a factor of 2."}, "notes": ["Te and Se are ordered here on sites with like surroundings, over which a real sample may mix them at random. The conductivity is the ordered model's. Scattering by disorder is left out, so the disordered alloy's may be several times lower, above all where it mixes unlike masses.", "The conductivity is a mean over directions, for the perfect lattice as it is at 0 K, whether or not that survives to this temperature.", "The force constants were fitted to the forces in 86 randomly displaced supercells, with Born charges found by perturbation theory with r²SCAN.", "The strongest bonds set the cubic forces' share, which says little of a loosely held atom.", "The carriers' medians are weighted by the heat that each mode carries, and that of the free path needn't be the product of the other two. These medians follow whichever modes still carry the heat, so more scattering can raise them.", "Branches are counted from the lowest at each wavevector.", "The phonons' mesh has 567 wavevectors, and a listed mode's share of the heat is that of all its equivalent wavevectors together. The modes nearest Γ also stand for the longer waves that the mesh misses, so their shares, and those of the lowest frequencies, depend on the mesh. The four-phonon rates are sampled at random, so the lifetime and share of a mode that is scattered mostly that way can be far off.", "Tunnelling between branches is in the conductivity, and is left out of the shares of the heat and of the medians.", "This cell is nearly made up of copies of a smaller one, whose branches it folds together, so tunnelling's share isn't settled. In our test, on structures that a learned potential relaxed and with its forces, practically pure MgO, Si and AlN in cells of 16 to 64 atoms got 11 to 25% less conductivity than in their own cells, and up to 22% of it counted as tunnelling, against under 1%.", "An element's sites are numbered in the order in which the structure lists them.", "Wavevectors q are in the reciprocal axes of the conventional cell.", "The values leave out spin–orbit coupling.", "The remaining notes are on the crystal's structure and ground state.", "The gap in r²SCAN+rVV10 is typically 20 to 30% too narrow, by our tests.", "With spin–orbit coupling a gap in r²SCAN+rVV10 is usually too narrow, so it needn't be nearer the real one than the gap without."], "values": {"conductivity_W_per_m_K": 3.0, "conductivity_by_axis_W_per_m_K": {"a": 3.1, "b": 2.9, "c": 3.1}, "principal_conductivities_W_per_m_K": [2.9, 2.9, 3.2], "isotopically_pure_conductivity_W_per_m_K": 3.0, "conductivity_in_100_nm_grains_W_per_m_K": 2.3, "conductivity_by_axis_within_one_100_nm_grain_W_per_m_K": {"a": 2.4, "b": 2.2, "c": 2.4}, "frequency_below_which_heat_is_carried_in_100_nm_grains_cm-1": {"50%": 59, "90%": 101}, "percent_of_heat_by_the_lowest_three_branches_in_100_nm_grains": 51, "lattice_thermal_diffusivity_mm2_per_s": 2.3, "isochoric_heat_capacity_MJ_per_m3_K": 1.28, "heat_carriers": {"median_free_path_nm": 18, "median_speed_km_per_s": 2.0, "median_lifetime_ps": 8.1, "percent_of_heat_capacity_that_carries_half_the_heat": 2.8}, "frequency_below_which_heat_is_carried_cm-1": {"50%": 51, "90%": 94}, "percent_of_heat_by_frequency_cm-1": {"0 to 20": 15, "20 to 40": 21, "40 to 60": 26, "60 to 80": 22, "80 to 100": 8, "100 to 120": 4, "over 120": 4}, "percent_of_heat_by_branch": {"1": 30, "2": 16, "3": 16, "4": 6, "5": 5, "6": 4, "7 to 48": 24}, "modes_that_carry_the_most_heat": [{"branch": 1, "at": "q = (0, 1/7, 0)", "equivalent_wavevectors": 2, "frequency_cm-1": 11, "speed_km_per_s": 2.1, "lifetime_ps": 270, "percent_of_heat": 2.5}, {"branch": 1, "at": "q = (1/9, 0, −1/9)", "equivalent_wavevectors": 2, "frequency_cm-1": 12, "speed_km_per_s": 2.0, "lifetime_ps": 250, "percent_of_heat": 2.1}, {"branch": 2, "at": "q = (1/9, 0, −1/9)", "equivalent_wavevectors": 2, "frequency_cm-1": 12, "speed_km_per_s": 2.0, "lifetime_ps": 250, "percent_of_heat": 2.1}, {"branch": 3, "at": "q = (1/9, 0, 0)", "equivalent_wavevectors": 2, "frequency_cm-1": 20, "speed_km_per_s": 3.9, "lifetime_ps": 54, "percent_of_heat": 1.6}, {"branch": 3, "at": "q = (0, 0, 1/9)", "equivalent_wavevectors": 2, "frequency_cm-1": 20, "speed_km_per_s": 3.9, "lifetime_ps": 54, "percent_of_heat": 1.5}, {"branch": 1, "at": "q = (1/9, 1/7, 1/9)", "equivalent_wavevectors": 4, "frequency_cm-1": 20, "speed_km_per_s": 2.0, "lifetime_ps": 120, "percent_of_heat": 1.3}, {"branch": 1, "at": "q = (1/9, 1/7, 0)", "equivalent_wavevectors": 4, "frequency_cm-1": 16, "speed_km_per_s": 2.2, "lifetime_ps": 75, "percent_of_heat": 1.3}, {"branch": 1, "at": "q = (0, 1/7, 1/9)", "equivalent_wavevectors": 4, "frequency_cm-1": 16, "speed_km_per_s": 2.2, "lifetime_ps": 68, "percent_of_heat": 1.1}], "heat_capacity_weighted_anharmonic_linewidth_percent_of_frequency": 2.4, "that_linewidth_without_four_phonon_scattering_percent": 1.0, "cubic_forces_at_classical_thermal_displacements_percent_of_harmonic": 25, "four_phonon_percent_of_heat_carrying_phonons_scattering": 17, "tunnelling_percent_of_conductivity": null}, "structure": {"cell": {"a": 7.779, "b": 8.989, "c": 7.776, "beta": 109.5}, "sites": [["Sr", "4g", 0.2522, 0.1184, 0.0073], ["Sr", "4g", 0.2626, 0.3679, 0.4981], ["Te", "2e", 0, 0.6256, 0.25], ["Se", "2e", 0, 0.1233, 0.25], ["Se", "2f", 0.5, 0.3731, 0.25], ["Se", "2f", 0.5, 0.8769, 0.25]], "relaxed_in": "r²SCAN+rVV10", "starting_structure": "a calculated one from the Alexandria database"}, "ground_state": {"method": "r²SCAN+rVV10", "program": "dft", "energy_above_hull_meV_per_atom": 17, "magnetic_order": "none"}, "notes_on_the_results": {"notes": ["The direction of the lowest principal value lies 31° from the normal to b and c.", "The conductivity would be 29% higher without four-phonon scattering, and unchanged in the relaxation-time approximation.", "Our own correction for the longest sound waves, which phono3py's mesh samples poorly, gives 7% of the conductivity.", "The grains' walls are taken to scatter every phonon. The conductivity in grains includes 0.37 W/(m K) of tunnelling, which was calculated again with the walls' scattering added to the modes' widths. The values by axis within one grain include tunnelling.", "Tunnelling isn't calculated again for the mean values without four-phonon scattering and with one isotope of each element, but is held at 0.37 W/(m K).", "By the fitted force constants, the lowest optical mode at Γ is 61 cm⁻¹, with 46% of its kinetic energy on Sr (28% on Sr2 and 18% on Sr1), 32% on Te and 22% on Se (10% on Se3); and the lowest mode of the waves that double the cell, at q = (0, 1/2, 0), is 37 cm⁻¹, with 45% of its kinetic energy on Sr (39% on Sr2), 33% on Te and 22% on Se (17% on Se2). Under 40 cm⁻¹ the fit can be off by tens of cm⁻¹, and can hide a weak instability. A mode can be low because its atoms are heavy, so these shares needn't show which atom is held most loosely.", "A separate calculation of its harmonic spectrum, by frozen waves, found no imaginary mode at its own wavevectors."]}, "run_times": {"this_property": ["Drawing of randomly displaced supercells: 2 s on 4 vCPUs (AMD EPYC).", "r²SCAN+rVV10 single point, 90 runs: from 9 s (48 atoms, 4 k-points) to 1.7 min (48 atoms, 18 k-points) on 16 vCPUs, summing to 49 min.", "r²SCAN DFPT permittivity and Born charges with their ground state (16 atoms, 36 k-points, further k-points of its own for the field's response): 1.8 min on 16 vCPUs (Intel Xeon).", "phono3py and FourPhonon, phonon Boltzmann transport with three-phonon scattering and randomly sampled four-phonon processes, after a fit of force constants to given forces (16 atoms, 567 three-phonon q-points): 8.2 min on 16 vCPUs (AMD EPYC).", "Together these used 16 vCPU-hours."]}}